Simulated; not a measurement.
{"formula": "Cu2HfS3", "space_group": "P2_1/m", "property": "band gap", "method": {"name": "HSE06, without phonons or spin–orbit coupling, but for the values that name the coupling", "program": "dft", "known_error": "In our tests on nine compounds of Cu with an early transition metal, HSE06 was usually too wide, by 0.3 eV on average, and in two such oxides of Ag it was within 0.25."}, "notes": ["The change that spin–orbit coupling makes to the gap is from HSE06 made self-consistent with it.", "Coordinates of k are in the reciprocal axes of the conventional cell."], "values": {"band_gap_eV": 1.4, "gap_type": "indirect", "valence_top_at": "Γ", "conduction_bottom_at": "zone-boundary point k = (0.5, 0, −0.5)", "least_direct_gap_eV": 1.5, "least_direct_gap_at": "Γ", "band_gap_with_spin_orbit_eV": 1.4, "least_direct_gap_with_spin_orbit_eV": 1.5}, "structure": {"cell": {"a": 6.153, "b": 3.68, "c": 10.117, "beta": 94.22}, "sites": [["Cu", "2e", 0.0537, 0.25, 0.413], ["Cu", "2e", 0.6433, 0.25, 0.2571], ["Hf", "2e", 0.9876, 0.25, 0.8285], ["S", "2e", 0.2062, 0.25, 0.627], ["S", "2e", 0.2773, 0.25, 0.2483], ["S", "2e", 0.7803, 0.25, 0.0539]], "relaxed_in": "r²SCAN", "starting_structure": "a guess, made by putting other elements into another crystal's structure, and relaxing or resizing it with learned potentials"}, "ground_state": {"method": "r²SCAN", "program": "dft", "energy_above_hull_meV_per_atom": 0, "band_gap_eV": 0.71, "band_gap_with_spin_orbit_eV": 0.71, "magnetic_order": "none"}, "run_times": {"this_property": ["HSE06 single point with band energies, 2 runs (12 atoms): 20 s (18 k-points, bands at 1 k-point) and 48 s (72 k-points, bands at 3 k-points) on 16 vCPUs (AMD EPYC).", "HSE06+SOC single point with band energies (12 atoms, 18 k-points, bands at 1 k-point): 2.4 min on 16 vCPUs (AMD EPYC).", "Together these used 56 vCPU-minutes."]}}